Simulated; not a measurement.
{"formula": "Cs3InI4", "space_group": "Cmmm", "property": "band gap", "method": {"name": "HSE06, without phonons or spin–orbit coupling, but for the values that name the coupling", "program": "dft", "known_error": "In our tests on 31 oxides and halides of Zn, Cd, Ga, In, Ge, Sn or Sb, HSE06's gap was nearly always narrower than the measured one, by 0.55 eV on average."}, "notes": ["The change that spin–orbit coupling makes to the gap is from HSE06 made self-consistent with it.", "Coordinates of k are in the reciprocal axes of the conventional cell."], "structure": {"cell": {"a": 10.584, "b": 14.964, "c": 5.3}, "sites": [["Cs", "2a", 0, 0, 0], ["Cs", "4f", 0.25, 0.25, 0.5], ["In", "2b", 0.5, 0, 0], ["I", "4h", 0.2697, 0, 0.5], ["I", "4i", 0, 0.2615, 0]], "relaxed_in": "r²SCAN+rVV10", "starting_structure": "a calculated one from the Alexandria database"}, "values": {"band_gap_eV": 3.67, "gap_type": "indirect", "valence_top_at": "zone-boundary point k = (0.5, 0.5, 0.5)", "conduction_bottom_at": "zone-boundary point k = (0.5, 0.5, 0)", "least_direct_gap_eV": 3.77, "least_direct_gap_at": "zone-boundary point k = (0.5, 0.5, 0)", "band_gap_with_spin_orbit_eV": 3.57, "least_direct_gap_with_spin_orbit_eV": 3.66}, "ground_state": {"method": "r²SCAN+rVV10", "program": "dft", "energy_above_hull_meV_per_atom": 66, "band_gap_eV": 3.22, "band_gap_with_spin_orbit_eV": 3.13, "magnetic_order": "none"}, "run_times": {"this_property": ["HSE06 single point with band energies, 2 runs (8 atoms, 12 k-points): 14 s (bands at 1 k-point) and 15 s (bands at 4 k-points) on 16 vCPUs (Intel Xeon).", "HSE06+SOC single point with band energies (8 atoms, 12 k-points, bands at 1 k-point): 83 s on 16 vCPUs (Intel Xeon).", "Together these used 30 vCPU-minutes."]}}